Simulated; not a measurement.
{"series": "Reductive elimination of H–NH2 from MH2(NH2), in the gas", "what_changes": "the central atom, M", "about": "These values are gathered from the members' own records, and the series may have further members that aren't given here. A pair of members is compared in the methods that have both. The methods disagree on it if two put it in opposite orders, each by more than any stated margin, and it's otherwise too close to tell if one is within that margin. Signs are counted likewise. A percentage is null where the mean size is within the margin. Agreement between methods doesn't show that they're right.", "quantities": [{"quantity": "the reaction's enthalpy at 298 K, in kJ/mol", "methods_and_checks": ["Single points, in Gaussian bases, on PBE0-D3(BJ) structures, with shared vibrational and spin–orbit terms. CCSD(T) is in a triple-zeta basis, with MP2's correction to quadruple zeta. A member may never have been made. The check that follows covers only the members that are marked as within it. On 16 measured enthalpies of reductive elimination (of H2, CH4, SiH4 or a halogen, mostly from groups 13 and 14), ωB97M-V is off by a mean of 11 kJ/mol (3.7%), and passes the marks that were set beforehand."], "members": [{"member": "BH2(NH2)", "note": "The DFT code warned of the saddle in ωB97M-V (changed spin), so that method's value is less sure. Its own record has more doubts.", "ωB97M-V": 492.9, "PBE0-D3(BJ)": 513.0, "r²SCAN-D4": 514.0, "ωB97M(2)": 497.2, "CCSD(T)": 472.0}, {"member": "AlH2(NH2)", "note": "The DFT code warned of the saddle in ωB97M-V (changed spin), so that method's value is less sure. Its own record has more doubts.", "ωB97M-V": 209.9, "PBE0-D3(BJ)": 213.7, "r²SCAN-D4": 235.3, "ωB97M(2)": 211.6, "CCSD(T)": 211.2}, {"member": "GaH2(NH2)", "ωB97M-V": 107.4, "PBE0-D3(BJ)": 114.1, "r²SCAN-D4": 130.2, "ωB97M(2)": 116.8, "CCSD(T)": 109.8}, {"member": "InH2(NH2)", "ωB97M-V": 26.2, "PBE0-D3(BJ)": 21.9, "r²SCAN-D4": 32.8, "ωB97M(2)": 24.8, "CCSD(T)": 13.0}, {"member": "PH2(NH2)", "ωB97M-V": 202.8, "PBE0-D3(BJ)": 191.7, "r²SCAN-D4": 185.1, "ωB97M(2)": 195.1, "CCSD(T)": 184.1}, {"member": "AsH2(NH2)", "ωB97M-V": 108.9, "PBE0-D3(BJ)": 112.7, "r²SCAN-D4": 110.6, "ωB97M(2)": 116.1, "CCSD(T)": 105.9}, {"member": "SbH2(NH2)", "ωB97M-V": 65.4, "PBE0-D3(BJ)": 66.9, "r²SCAN-D4": 64.6, "ωB97M(2)": 70.1, "CCSD(T)": 62.5}, {"member": "BiH2(NH2)", "note": "BiH has a degenerate ground state, whose spin–orbit lowering (about 30 kJ/mol to first order) is treated only roughly, and may be missed in part or wholly. Every method shares that error.", "ωB97M-V": -30.1, "PBE0-D3(BJ)": -25.4, "r²SCAN-D4": -27.2, "ωB97M(2)": -26.8, "CCSD(T)": -29.4}], "agreement": {"margin": 4.0, "all methods": {"on_each_member's_sign": {"agree": 8, "disagree": 0}, "on_each_pair's_order": {"agree": 27, "disagree": 0, "too_close_to_tell": 1}}, "PBE0-D3(BJ) against ωB97M-V": {"on_each_member's_sign": {"agree": 8, "disagree": 0}, "on_each_pair's_order": {"agree": 27, "disagree": 0, "too_close_to_tell": 1}, "mean_difference": 3.15, "mean_absolute_difference_as_percent_of_the_mean_size": 4.5, "mean_absolute_difference_in_changes_between_members_as_percent_of_their_mean_size": 5.7}, "r²SCAN-D4 against ωB97M-V": {"on_each_member's_sign": {"agree": 8, "disagree": 0}, "on_each_pair's_order": {"agree": 27, "disagree": 0, "too_close_to_tell": 1}, "mean_difference": 7.75, "mean_absolute_difference_as_percent_of_the_mean_size": 8.0, "mean_absolute_difference_in_changes_between_members_as_percent_of_their_mean_size": 9.6}, "ωB97M(2) against ωB97M-V": {"on_each_member's_sign": {"agree": 8, "disagree": 0}, "on_each_pair's_order": {"agree": 27, "disagree": 0, "too_close_to_tell": 1}, "mean_difference": 2.69, "mean_absolute_difference_as_percent_of_the_mean_size": 3.2, "mean_absolute_difference_in_changes_between_members_as_percent_of_their_mean_size": 3.5}, "CCSD(T) against ωB97M-V": {"on_each_member's_sign": {"agree": 8, "disagree": 0}, "on_each_pair's_order": {"agree": 27, "disagree": 0, "too_close_to_tell": 1}, "mean_difference": -6.79, "mean_absolute_difference_as_percent_of_the_mean_size": 5.1, "mean_absolute_difference_in_changes_between_members_as_percent_of_their_mean_size": 6.1}}}, {"quantity": "the saddle point's enthalpy over the separate reactants at 298 K, in kJ/mol", "methods_and_checks": ["Single points, in Gaussian bases, on PBE0-D3(BJ) structures, with shared vibrational and spin–orbit terms. CCSD(T) is in a triple-zeta basis, with MP2's correction to quadruple zeta. A member may never have been made. The check that follows covers only the members that are marked as within it. A check on 9 measured activation energies (of β-hydride elimination from alkyls of B, Al and Ga, and of the decay of SiH4, Si2H6 and GeH4) missed its marks, as only 5 gave a saddle in PBE0. With ωB97M-V added for such saddles, 9 of the same cases give one, and ωB97M-V is off by a mean of 10 kJ/mol (6.3%), and most on Si2H6, whose saddle lies under its products. Its changes between like molecules are 83% off, and too few are clear for a verdict."], "members": [{"member": "BH2(NH2)", "note": "In enthalpy the saddle lies below the separate products, so parting those takes more than this barrier. The DFT code warned of the saddle in ωB97M-V (changed spin), so that method's value is less sure. The DFT code warned of the saddle in ωB97M(2) (changed spin), so that method's value is less sure. The DFT code warned of the saddle in r²SCAN-D4 (changed spin, unstable start), so that method's value is less sure. Its own record has more doubts.", "ωB97M-V": 453.1, "PBE0-D3(BJ)": 449.0, "r²SCAN-D4": 446.2, "ωB97M(2)": 462.0, "CCSD(T)": 452.8}, {"member": "AlH2(NH2)", "note": "The DFT code warned of the saddle in ωB97M-V (changed spin), so that method's value is less sure. The DFT code warned of the saddle in ωB97M(2) (changed spin), so that method's value is less sure. The DFT code warned of the saddle in r²SCAN-D4 (changed spin, unstable start), so that method's value is less sure.", "ωB97M-V": 301.4, "PBE0-D3(BJ)": 283.2, "r²SCAN-D4": 281.0, "ωB97M(2)": 306.4, "CCSD(T)": 295.2}, {"member": "GaH2(NH2)", "ωB97M-V": 264.2, "PBE0-D3(BJ)": 250.2, "r²SCAN-D4": 243.4, "ωB97M(2)": 269.3, "CCSD(T)": 257.9}, {"member": "InH2(NH2)", "ωB97M-V": 219.1, "PBE0-D3(BJ)": 199.6, "r²SCAN-D4": 189.6, "ωB97M(2)": 217.6, "CCSD(T)": 204.3}, {"member": "PH2(NH2)", "note": "The saddle is a singlet, and leads to products of that spin or to their complex. Reaching the triplet product needs a change of spin, and a saddle in that spin may lie lower.", "ωB97M-V": 241.8, "PBE0-D3(BJ)": 232.8, "r²SCAN-D4": 228.6, "ωB97M(2)": 245.1, "CCSD(T)": 242.7}, {"member": "AsH2(NH2)", "note": "The saddle is a singlet, and leads to products of that spin or to their complex. Reaching the triplet product needs a change of spin, and a saddle in that spin may lie lower.", "ωB97M-V": 198.8, "PBE0-D3(BJ)": 190.2, "r²SCAN-D4": 185.6, "ωB97M(2)": 201.2, "CCSD(T)": 196.7}, {"member": "SbH2(NH2)", "note": "The saddle is a singlet, and leads to products of that spin or to their complex. Reaching the triplet product needs a change of spin, and a saddle in that spin may lie lower.", "ωB97M-V": 192.5, "PBE0-D3(BJ)": 181.0, "r²SCAN-D4": 176.7, "ωB97M(2)": 192.2, "CCSD(T)": 186.8}, {"member": "BiH2(NH2)", "note": "The saddle is a singlet, and leads to products of that spin or to their complex. Reaching the triplet product needs a change of spin, and a saddle in that spin may lie lower. BiH has a degenerate ground state, whose spin–orbit lowering (about 30 kJ/mol to first order) is treated only roughly, and may be missed in part or wholly. Every method shares that error.", "ωB97M-V": 157.1, "PBE0-D3(BJ)": 146.9, "r²SCAN-D4": 144.3, "ωB97M(2)": 155.2, "CCSD(T)": 150.5}], "agreement": {"margin": 4.0, "all methods": {"on_each_member's_sign": {"agree": 8, "disagree": 0}, "on_each_pair's_order": {"agree": 27, "disagree": 0, "too_close_to_tell": 1}}, "PBE0-D3(BJ) against ωB97M-V": {"on_each_member's_sign": {"agree": 8, "disagree": 0}, "on_each_pair's_order": {"agree": 28, "disagree": 0}, "mean_difference": -11.9, "mean_absolute_difference_as_percent_of_the_mean_size": 4.7, "mean_absolute_difference_in_changes_between_members_as_percent_of_their_mean_size": 6.1}, "r²SCAN-D4 against ωB97M-V": {"on_each_member's_sign": {"agree": 8, "disagree": 0}, "on_each_pair's_order": {"agree": 27, "disagree": 0, "too_close_to_tell": 1}, "mean_difference": -16.6, "mean_absolute_difference_as_percent_of_the_mean_size": 6.5, "mean_absolute_difference_in_changes_between_members_as_percent_of_their_mean_size": 7.8}, "ωB97M(2) against ωB97M-V": {"on_each_member's_sign": {"agree": 8, "disagree": 0}, "on_each_pair's_order": {"agree": 28, "disagree": 0}, "mean_difference": 2.62, "mean_absolute_difference_as_percent_of_the_mean_size": 1.4, "mean_absolute_difference_in_changes_between_members_as_percent_of_their_mean_size": 4.4}, "CCSD(T) against ωB97M-V": {"on_each_member's_sign": {"agree": 8, "disagree": 0}, "on_each_pair's_order": {"agree": 28, "disagree": 0}, "mean_difference": -5.14, "mean_absolute_difference_as_percent_of_the_mean_size": 2.1, "mean_absolute_difference_in_changes_between_members_as_percent_of_their_mean_size": 5.4}}}]}